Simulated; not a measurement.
{"formula": "Eu4AsSe3", "space_group": "I4/mmm", "property": "Mössbauer parameters", "of": {"nucleus": "151Eu"}, "method": {"name": "r²SCAN+rVV10", "program": "dft", "known_error": "In our tests its isomer shifts missed 26 measured ones by 1.3 mm/s on average, of a range of 14."}, "notes": ["The parameters are for atoms at rest. Velocities are for the γ ray of 21.54 keV. The coupling is eQVzz, for the ground level's tabulated quadrupole moment Q of +903 mb (Stone, IAEA, INDC(NDS)-0833, 2021). A site's number counts its element's sites in the structure's order.", "The isomer shift is against EuF₃, from the density at the nucleus by a straight line that is fitted to the measured shifts of 26 sites. It spreads the shifts of Eu(II) about half as widely again as they are measured. For Eu(III) it has held only in oxides and a fluoride. Beside Cl and Br, r²SCAN left that ion partly divalent, and its shift 4 mm/s too low. We haven't compared this nucleus's calculated couplings with measured ones.", "Spin–orbit coupling is left out, which can move the gradients at and beside Eu. In our tests it moved some heavy elements' by next to nothing, and Bi's in Bi₂Se₃ by over half.", "The gradients are those of the magnetic state, whose order, uneven filling of the orbitals or slight distortion can give a site a gradient or an asymmetry that the structure's symmetry forbids.", "In a metal, Eu that is really trivalent or of intermediate valence can come out too nearly divalent, with a shift that is several mm/s too low.", "The remaining notes are on the crystal's structure and ground state.", "r²SCAN can make the volume of a compound of divalent Eu 5% too small."], "caution": "The crystal's structure or ground state is in some doubt; see the notes after the results.", "structure": {"cell": {"a": 6.061, "c": 12.13}, "sites": [["Eu", "4c", 0, 0.5, 0], ["Eu", "4e", 0, 0, 0.2464], ["As", "2a", 0, 0, 0], ["Se", "2b", 0, 0, 0.5], ["Se", "4d", 0, 0.5, 0.25]], "relaxed_in": "r²SCAN+rVV10", "starting_structure": "a calculated one from the Alexandria database"}, "values": {"sites": {"Eu1": {"isomer_shift_mm_per_s": -8.5, "quadrupole_coupling_mm_per_s": -8.99, "Vzz_1e21_V_per_m2": -7.15, "asymmetry": 0.16, "Vzz_axis": "at right angles to c (towards a neighbouring As)"}, "Eu2": {"isomer_shift_mm_per_s": -9.3, "quadrupole_coupling_mm_per_s": -4.02, "Vzz_1e21_V_per_m2": -3.2, "asymmetry": 0, "Vzz_axis": "along c (along its bonds to As and Se)"}}, "mean_isomer_shift_mm_per_s": -8.9}, "ground_state": {"method": "r²SCAN+rVV10", "program": "dft", "energy_above_hull_meV_per_atom": 0, "magnetic_order": "ferromagnetic"}, "notes_on_the_results": {"notes": ["No hyperfine field is given, since in our tests at Eu and Gd its contact part was 3 to 8 times the whole measured field.", "The remaining notes are on the crystal's structure and ground state.", "r²SCAN puts europium's filled 4f states too high, which often closes a gap, and then makes its magnetic order unreliable. In that functional the crystal's electrons nearly fill whole bands, so the real one may well be a semiconductor.", "r²SCAN+rVV10 can choose the wrong magnetic order in a metal."]}, "run_times": {"this_property": ["r²SCAN+rVV10 single point with electric field gradients, 2 runs (8 atoms, spin-polarised): 71 s (2,025 k-points) and 76 s (864 k-points) on 16 vCPUs."]}}